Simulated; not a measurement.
{"formula": "Ba2Au2In", "space_group": "Cmmm", "property": "Mössbauer parameters", "of": {"nucleus": "197Au"}, "method": {"name": "r²SCAN", "program": "dft", "known_error": "Those of linear gold(I) were 11 to 38% too small, and those of square-planar gold(III) up to 1.9 mm/s off, most of all where the measured one is near zero."}, "notes": ["Spin–orbit coupling is left out, which can move the gradients at and beside Au and In. In our tests it moved some heavy elements' by next to nothing, and Bi's in Bi₂Se₃ by over half.", "The line was fitted to shifts from −1.47 to +2.45 mm/s, so one outside that range may be further off."], "values": {"sites": {"Au": {"isomer_shift_mm_per_s": null, "quadrupole_splitting_mm_per_s": 3.19, "Vzz_1e21_V_per_m2": 28.5, "asymmetry": 0.58, "Vzz_axis": "along c"}}}, "structure": {"cell": {"a": 4.666, "b": 15.745, "c": 4.322}, "sites": [["Ba", "4i", 0, 0.1295, 0], ["Au", "4j", 0, 0.3067, 0.5], ["In", "2c", 0.5, 0, 0.5]], "relaxed_in": "r²SCAN", "starting_structure": "a calculated one from the Alexandria database"}, "ground_state": {"method": "r²SCAN", "program": "dft", "energy_above_hull_meV_per_atom": 30, "magnetic_order": "none"}, "notes_on_the_results": {"notes": ["The parameters are for atoms at rest. Velocities are for the γ ray of 77.3 keV. The splitting has the sign of eQVzz, for the ground level's tabulated quadrupole moment Q of +547 mb (Stone, IAEA, INDC(NDS)-0833, 2021).", "At Au the isomer shift comes out as +6.27 mm/s.", "By Löwdin's projections in the DFT code, Au's d orbitals hold 9.71 electrons, and dxy + dx²−y² − (dxz + dyz)/2 − dz² is 0.00, with z along the axis of Vzz. These counts move charge from anions to cations, so they compare only between sites with like neighbours, and to about 0.03 electron. A positive imbalance makes Vzz more positive, but uneven p orbitals, which aren't counted, often outweigh it.", "The isomer shift is against a source in Pt, from the density at the nucleus by a straight line that is fitted to the measured shifts of 12 sites. It misses those by nearly a fifth of their range, so the shift isn't given as a value."]}, "run_times": {"this_property": ["r²SCAN single point with electric field gradients (5 atoms, 2,688 k-points): 48 s on 4 vCPUs (Intel Xeon).", "r²SCAN single point with electric field gradients on a coarser k-mesh as a check (5 atoms, 1,188 k-points): 32 s on 4 vCPUs (Intel Xeon).", "r²SCAN single point (5 atoms, 576 k-points): 25 s on 4 vCPUs (Intel Xeon).", "Together these used 7.0 vCPU-minutes."]}}